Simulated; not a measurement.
{"formula": "CaMnB4", "space_group": "Pbam", "property": "plasma frequency and Fermi velocity", "method": {"name": "r²SCAN", "program": "The DFT code and BoltzTraP2 26.3.1", "known_error": "In our tests on 28 metals, its plasma frequencies missed the measured ones by 13% in the median and were mostly too high, most of all in the magnets Fe and FeSn, at 1.7 and 2.6 times the measured."}, "notes": ["BoltzTraP2 interpolated the bands from 176 irreducible k-points. The sums over the Fermi surface are at 300 K, without spin–orbit coupling. The plasma frequency is Drude's, unscreened. All electrons are taken to have one mean free path λ, which isn't calculated. Correlations that make electrons heavier are left out.", "These are the figures of the magnetic order that is given, and can change much with that order.", "The remaining notes are on the crystal's structure and ground state.", "r²SCAN can give a metal moments that are too large, or that the real one lacks, and can choose the wrong order."], "values": {"plasma_frequency_eV": 1.53, "rms_fermi_velocity_1e5_m_per_s": 2.51, "resistivity_times_mean_free_path_1e-16_ohm_m2": 55.1, "lowest_plasma_frequency_eV": 1.43, "highest_plasma_frequency_eV": 1.6, "resistivity_times_mean_free_path_along_best_axis_1e-16_ohm_m2": 49.3, "resistivity_times_mean_free_path_along_worst_axis_1e-16_ohm_m2": 67.9}, "structure": {"cell": {"a": 5.965, "b": 11.544, "c": 3.368}, "sites": [["Ca", "4g", 0.1243, 0.1515, 0], ["Mn", "4g", 0.1291, 0.4149, 0], ["B", "4h", 0.0257, 0.69, 0.5], ["B", "4h", 0.1128, 0.5463, 0.5], ["B", "4h", 0.1389, 0.9682, 0.5], ["B", "4h", 0.2194, 0.8164, 0.5]], "relaxed_in": "r²SCAN", "starting_structure": "a calculated one from the Alexandria database"}, "ground_state": {"method": "r²SCAN", "program": "dft", "energy_above_hull_meV_per_atom": 10, "magnetic_order": "antiferromagnetic"}, "notes_on_the_results": {"notes": ["The plasma frequency is 1.60 eV along b, 1.56 along c and 1.43 along a, with a root mean square of 1.53. On their own k-mesh, these sums have 0.14 states per eV and atom at the Fermi level.", "The resistivity times λ is 49.3 × 10⁻¹⁶ Ω m² along c, 51.5 along b and 67.9 along a, with a harmonic mean of 55.1."]}, "run_times": {"this_property": ["r²SCAN single point with band energies, 3 runs (24 atoms, 360 k-points, spin-polarised): from 52 s (bands at 70 k-points) to 1.9 min (bands at 320 k-points) on 16 vCPUs (Intel Xeon), summing to 4.7 min.", "BoltzTraP2, band interpolation and Boltzmann transport, 2 runs (24 atoms, 12 bands): 3 s (70 irreducible k-points) and 3 s (176 irreducible k-points) on 4 vCPUs (AMD EPYC).", "Together these used 75 vCPU-minutes."]}}